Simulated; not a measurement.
{"formula": "C6H9Cl3O", "space_group": "P2_1/c", "property": "orbital make-up of the electronic states", "method": {"name": "r²SCAN+rVV10, with Löwdin's projections of the states", "program": "our DFT code", "known_error": "In our tests on 61 crystals, our DFT code and VASP agreed within 0.05 eV on a centre and 1 point on a share nine times in ten, but another choice of orbitals often changes a share by 10 to 60% of itself, and typically moves a centre by 0.1 eV, or by 0.3 for an early metal's d and 0.7 for a metal's p."}, "notes": ["Our DFT code projects the states on free atoms' orbitals, made orthogonal by Löwdin's method, and our own script averages over energy, so counts and shares are approximate.", "A shell's centre is the mean energy of the middle 80% of its filled states, over all its element's atoms, and its marks are the means around their 10% and 90% points. Its count includes its share of the bonds, so a formally empty shell has one too.", "Energies are from the valence-band top, and states are counted down to −12 eV. A shell may have gaps between its marks, so its centre is a mean and needn't be a level. Weight in a distant band can pull a mark far out, and the centre too.", "The shares of the highest filled and the lowest empty state are means over any states that are degenerate with them. Those within 0.3 eV can differ, since a flatter band nearby can outweigh that state.", "The rest of the states lies in shells that aren't named, such as most elements' outer s, or in no orbital, as between the atoms.", "The remaining notes are on the crystal's structure and ground state.", "In a crystal of molecules, the gap in r²SCAN+rVV10 was typically 35 to 45% narrower than by G₀W₀ in our tests."], "caution": "Some of these results are doubtful; see the notes after them.", "values": {"filled_shells": {"C 2p": {"electrons_per_atom": 2.8, "centre_eV": -4.72, "lower_mark_eV": -8.3, "upper_mark_eV": -2.0}, "H 1s": {"electrons_per_atom": 0.7, "centre_eV": -4.98, "lower_mark_eV": -10.1, "upper_mark_eV": -2.1}, "O 2p": {"electrons_per_atom": 4.6, "centre_eV": -3.3, "lower_mark_eV": -6.6, "upper_mark_eV": 0.0}, "Cl 3p": {"electrons_per_atom": 5.1, "centre_eV": -3.15, "lower_mark_eV": -6.7, "upper_mark_eV": -1.8}}, "shares_within_0.3_eV_of_the_valence_band_top_percent": {"O 2p": 61, "C 2p": 31, "H 1s": 3, "Cl 3p": 2, "the rest": 3}, "shares_within_0.3_eV_of_the_conduction_band_bottom_percent": {"Cl 3p": 36, "C 2p": 19, "H 1s": 5, "O 2p": 4, "the rest": 36}, "shares_of_the_highest_filled_state_percent": {"O 2p": 60, "C 2p": 31, "H 1s": 4, "Cl 3p": 1, "the rest": 3}, "shares_of_the_lowest_empty_state_percent": {"Cl 3p": 34, "C 2p": 20, "H 1s": 7, "O 2p": 4, "the rest": 35}}, "structure": {"cell": {"a": 9.745, "b": 9.215, "c": 12.07, "beta": 127.33}, "sites": [["C", "4e", 0.1279, 0.1722, 0.3944], ["C", "4e", 0.1931, 0.1866, 0.9749], ["C", "4e", 0.2077, 0.1527, 0.3198], ["C", "4e", 0.2315, 0.679, 0.0565], ["C", "4e", 0.2819, 0.1982, 0.8276], ["C", "4e", 0.3383, 0.1387, 0.9685], ["H", "4e", 0.0846, 0.1101, 0.9178], ["H", "4e", 0.1151, 0.1065, 0.2161], ["H", "4e", 0.1106, 0.629, 0.0224], ["H", "4e", 0.1818, 0.1282, 0.7434], ["H", "4e", 0.2274, 0.1992, 0.0788], ["H", "4e", 0.3124, 0.0733, 0.3812], ["H", "4e", 0.358, 0.0217, 0.9778], ["H", "4e", 0.3882, 0.2035, 0.8206], ["H", "4e", 0.4595, 0.1898, 0.0529], ["O", "4e", 0.0277, 0.0892, 0.3899], ["Cl", "4e", 0.2239, 0.723, 0.9105], ["Cl", "4e", 0.2586, 0.6609, 0.6504], ["Cl", "4e", 0.3997, 0.5542, 0.1662]], "relaxed_in": "r²SCAN+rVV10", "starting_structure": "a measured one from the Crystallography Open Database"}, "ground_state": {"method": "r²SCAN+rVV10", "program": "our DFT code", "energy_above_hull_meV_per_atom": 181, "magnetic_order": "none"}, "notes_on_the_results": {"notes": ["What a shell has below the lowest energy that is counted, as in the 2s bands of N, O and F, is left out, so its count can be short. That limit may run through a band here, so the marks and centres of H 1s may depend on it.", "The remaining notes are on the crystal's structure and ground state.", "The crystal's relaxation moved far from the starting structure.", "Its volume ends 8% smaller than in the measured structure from which it began. The calculation leaves out thermal and zero-point expansion."]}, "run_times": {"this_property": ["Our DFT code, r²SCAN+rVV10 single point with density of states (76 atoms, 3×3×3 k-mesh, 6×6×6 k-mesh for the density of states): 3.5 min on 16 vCPUs (Intel Xeon)."]}}